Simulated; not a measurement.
{"title": "HF splitting its H–F bond, from starts over In and O, on amorphous InGaZnO₄ with 6.9 OH per nm²", "sort": "an etchant's dissociation", "process": "chemical etching, by neutral molecules or atoms in a vacuum, with no ions, light or solvent", "equation": "the surface + HF(g) → F (on 1 In) + H (on 1 O)", "notation": "A star marks an atom that is bound to the rest of the solid, a dot a dangling bond, and (g) one molecule or atom in the gas.", "surface": "amorphous InGaZnO₄ with 6.9 OH per nm².", "molecules": ["HF, hydrogen fluoride"], "series": [{"series": "A molecule parts over two of the surface's atoms (the proton's relay: none; the surface: amorphous InGaZnO₄ with 6.9 OH per nm²; the atoms to which its halves are drawn: In and O)", "what_changes": "the etchant", "here": "HF"}, {"series": "A molecule parts over two of the surface's atoms (the etchant: HF; the proton's relay: none; the atoms to which its halves are drawn: a cation and O)", "what_changes": "the surface and its site", "here": "amorphous InGaZnO₄ with 6.9 OH per nm²; In and O"}], "method": {"slab": "The slab was cut from a glass that the learned potential PET-MAD-S 1.6 quenched from the melt, and that r²SCAN+rVV10 relaxed to zero stress. Its lower part is held, and carries three split water molecules. That potential placed the water, and annealed the slab, and r²SCAN+rVV10 then chose among several forms. For this record DFT relaxed all but the 49 held atoms of the slab's 105 (Ga₁₂In₁₂Zn₁₂H₁₄O₅₅), in a periodic cell of 10.83 by 10.76 Å at 88° (1.16 nm²) that is 25 Å high.", "dft": "Plane-wave PAW DFT, with a cutoff of 570 eV (around which the plane waves fade out), the Γ point alone, Gaussian smearing of 0.01 eV and a dipole correction. Each gas is one molecule in a box, at the same cutoff. Structures were converged on r²SCAN+rVV10's own forces, to 0.03 eV/Å unless a doubt says otherwise, by our optimiser, in which a learned potential only chooses the next point. Each energy is then a single point with a search for lower electronic states, magnetic ones included. The values in HSE06-D3(BJ), rev-vdW-DF2, RPBE and ωB97M-V are such single points on r²SCAN+rVV10's structures, and not those methods' own minima or saddles. RPBE has no dispersion term, so can put a state that dispersion binds, as it does a large adsorbed molecule, far too high.", "search": "Paths were searched with the potential PET-MAD (PET-MAD-S 1.6, learned from r²SCAN without spin), with D3(BJ) added. From 2 choices of reacting atoms it relaxed 128 poses with the bonds half made, tried to climb from 4 of them to saddles, and drove the bonds from 16 other starts, and found 8 paths, repeats included. One of the lowest paths was then tried in DFT. Each saddle has a negative curvature in DFT, and was followed down on both sides. A lower path, or another reaction altogether, may exist. Any barrier between the gas and the path's start wasn't searched for in DFT. Beside those counts, a second search from 23 new starts, with another learned potential, offered DFT one further path. The path that is given came from it. DFT also relaxed an adsorbed form that an earlier search had met on this surface, for this step or another. That gave the adsorbed complex.", "zero_point_terms": "They are harmonic, from the vibrations of 15 atoms at and around the reacting bonds, with all the others held.", "warnings": "The optimiser's points go through the program's interface for dynamics, which can warn of a trajectory's energy whenever the search jumps to an unrelated structure. A real change of electronic state at a given structure shows against its single point, and is then listed as a doubt."}, "known_errors": ["This sort of step hasn't been checked against measurements. Where 17 saddles from the same search were set against experiments, mostly for small molecules on silicon and metals, r²SCAN+rVV10's energy from the gas was off by 0.38 eV on average (70% of their mean size), and too low in 16.", "In a random 44 steps with a whole barrier, a harder search from another seed moved that by a mean 0.04 eV (3%), and lowered no highest saddle by over 0.05 eV, but in two it found only a barrier 0.3 or 0.5 eV (5 or 48%) higher. Of eight with a partial or stray path, it lowered one by 1.05 eV (75% of those barriers' mean). Of 11 with no barrier, it gave a saddle in one. ", "Energies are electronic ones, extrapolated to no smearing, with no zero-point, thermal or entropy terms and no spin–orbit coupling. They hold for this slab and coverage, and the slab's size wasn't varied for this case."], "doubts": ["This is one patch of 1.2 nm² of one glass, whose sites differ from each other and from other patches'."], "reacting_bonds": {"mechanism_searched": "The molecule's F is drawn towards In, but may end elsewhere. Its H is drawn towards O, but may end elsewhere.", "site_and_mechanism": "over two atoms that aren't bonded", "bonds_to_break": ["F106–H107"], "pairs_that_the_search_drew_together": ["In63–F106", "O74–H107"]}, "outcome": "One saddle was found on the path.", "values": [{"quantity": "barrier", "definition": "The energy of the saddle less that of the adsorbed complex. The path itself starts 0.29 eV above the latter, and no barrier between those two was calculated.", "eV": {"r²SCAN+rVV10": 0.29, "HSE06-D3(BJ)": 0.37, "rev-vdW-DF2": 0.38, "RPBE": 0.46, "ωB97M-V": 0.3}, "agreement": "The slab's 4 methods with dispersion span 0.09 eV, or 31% of r²SCAN+rVV10's value.", "zero_point_term_to_add_eV": {"r²SCAN+rVV10": 0.04}}, {"quantity": "saddle's energy from the gas", "definition": "The energy of the saddle less that of the reactants apart. It's negative where the saddle lies below the gas's level.", "eV": {"r²SCAN+rVV10": -0.67, "HSE06-D3(BJ)": -0.57, "rev-vdW-DF2": -0.55, "RPBE": -0.21, "ωB97M-V": -0.53}, "agreement": "The slab's 4 methods with dispersion agree on the sign, and span 0.14 eV, or 21% of r²SCAN+rVV10's value. RPBE, without dispersion, has the same sign as r²SCAN+rVV10.", "zero_point_term_to_add_eV": {"r²SCAN+rVV10": 0.07}}, {"quantity": "reverse barrier", "definition": "The energy of the saddle less that of the path's end.", "eV": {"r²SCAN+rVV10": 0.21, "HSE06-D3(BJ)": 0.18, "rev-vdW-DF2": 0.18, "RPBE": 0.18, "ωB97M-V": 0.19}, "agreement": "The slab's 4 methods with dispersion span 0.03 eV, or 14% of r²SCAN+rVV10's value.", "zero_point_term_to_add_eV": {"r²SCAN+rVV10": -0.03}}, {"quantity": "adsorption energy", "definition": "The energy of the adsorbed complex less that of the reactants apart. It's negative where the gas binds, before it reacts. Only places near the reacting sites were searched.", "eV": {"r²SCAN+rVV10": -0.97, "HSE06-D3(BJ)": -0.94, "rev-vdW-DF2": -0.93, "RPBE": -0.67, "ωB97M-V": -0.83}, "agreement": "The slab's 4 methods with dispersion agree on the sign, and span 0.14 eV, or 14% of r²SCAN+rVV10's value. RPBE, without dispersion, has the same sign as r²SCAN+rVV10.", "zero_point_term_to_add_eV": {"r²SCAN+rVV10": 0.03}}, {"quantity": "reaction energy"}], "rate_constants": {"about": "log₁₀ of rates in s⁻¹ over one saddle at one site, by harmonic transition-state theory. Each takes its method's energies, and r²SCAN+rVV10's quantum vibrations of the atoms that the zero-point terms cover, with those under 50 cm⁻¹ raised to that. The spread is that of the methods with dispersion. It isn't the whole error, since tunnelling, other paths, anharmonic motion and the other atoms' entropy are left out. None is given where a barrier is too low for the theory, or from a molecule that the method binds by under 3kT. They haven't been checked against measurements, and aren't rates of growth or etching.", "tables": [{"of": "From the adsorbed complex over the saddle. The molecule can desorb instead, so this doesn't rank gases by how readily they react.", "rates": [{"celsius": 25, "log10_per_second": {"r²SCAN+rVV10": 6.3, "HSE06-D3(BJ)": 4.9, "rev-vdW-DF2": 4.8, "RPBE": 3.5, "ωB97M-V": 6.2}, "spread_in_decades": 1.5}, {"celsius": 250, "log10_per_second": {"r²SCAN+rVV10": 8.6, "HSE06-D3(BJ)": 7.9, "rev-vdW-DF2": 7.8, "RPBE": 7.0, "ωB97M-V": 8.6}, "spread_in_decades": 0.8}, {"celsius": 600, "log10_per_second": {"r²SCAN+rVV10": 9.9, "HSE06-D3(BJ)": 9.4, "rev-vdW-DF2": 9.4, "RPBE": 8.9, "ωB97M-V": 9.9}, "spread_in_decades": 0.5}]}, {"of": "Backwards from the path's end over the saddle.", "rates": [{"celsius": 25, "log10_per_second": {"r²SCAN+rVV10": 9.5, "HSE06-D3(BJ)": 10.2, "rev-vdW-DF2": 10.2, "RPBE": 10.0, "ωB97M-V": 9.9}, "spread_in_decades": 0.7}, {"celsius": 250, "log10_per_second": {"r²SCAN+rVV10": 11.0, "HSE06-D3(BJ)": 11.3, "rev-vdW-DF2": 11.3, "RPBE": 11.2, "ωB97M-V": 11.2}, "spread_in_decades": 0.3}, {"celsius": 600, "log10_per_second": {"r²SCAN+rVV10": 11.7, "HSE06-D3(BJ)": 12.0, "rev-vdW-DF2": 11.9, "RPBE": 11.9, "ωB97M-V": 11.9}, "spread_in_decades": 0.3}]}]}, "notes": ["A separate search over sites and conformers found no product of this equation alone that lies more than 0.05 eV below this path's.", "In the potential, 8 of the 8 paths that were found reached the product with no saddle.", "DFT's first path began at -0.68 eV from the reactants apart in r²SCAN+rVV10, had no saddle, and left the barrier unknown. It then tried the proposed paths that have saddles. This record gives the second path. The first's end, which may have reacted further, lies at -0.89 eV."], "states": {"about": "All of these are r²SCAN+rVV10's, unless a key names another method. An atom's number is its place in the cell, and a bonded neighbour is any atom within about 1.3 times the sum of the covalent radii, which at a saddle can be a mere contact. Energies count from the surface before the step, with any arriving gas far away. An imaginary wavenumber is from DFT's curvature along a direction that the optimiser's model gave, so its size is a lower limit. Stiff vibrations are the harmonic ones above 1300 cm⁻¹, of the atoms around the reacting bonds alone. A slab's gap and edges are those of the whole thin slab at its k-points, surface states and underside included, so they aren't the material's own. Where a molecule has no bound empty level, its LUMO is a state of its box. The dipole is the whole cell's, and is positive where its positive end is on top.", "in_order": [{"state": "the surface before the step", "is": "a minimum", "stiff_vibrations_per_cm": [3727, 3804, 3835], "bonded_neighbours_Å": {"In63": "O68 2.05, O100 2.10, O82 2.11, O76 2.21, O72 2.23", "O74": "Ga70 1.88, Zn62 1.89, In64 2.24"}, "bader_charges_e": {"In63": 1.98, "O74": -1.3}, "gap_eV": {"r²SCAN+rVV10": 1.91, "HSE06-D3(BJ)": 3.06}, "band_edges_from_the_vacuum_eV": {"r²SCAN+rVV10": {"highest_filled": -5.87, "lowest_empty": -3.96}, "HSE06-D3(BJ)": {"highest_filled": -6.7, "lowest_empty": -3.64}}, "dipole_e_Å": -0.32}, {"state": "the arriving gas", "is": "a molecule of HF", "lengths_Å": {"F106–H107": 0.92}, "stiff_vibrations_per_cm": [4095], "bonded_neighbours_Å": {"F106": "H107 0.92", "H107": "F106 0.92"}, "bader_charges_e": {"F106": -0.72, "H107": 0.72}, "homo_lumo_gap_eV": {"r²SCAN+rVV10": 9.73, "HSE06-D3(BJ)": 10.74}}, {"state": "the adsorbed complex", "is": "a minimum off the path, the lowest that was found with the gas whole, which may lie at another site", "energy_eV": -0.97, "lengths_Å": {"F106–H107": 1.07, "H107–O100": 1.3, "F106–H99": 1.78}, "stiff_vibrations_per_cm": [1414, 1596, 3715, 3809, 3841], "bonded_neighbours_Å": {"H99": "O61 0.98", "O100": "H101 0.97, In63 2.09", "F106": "H107 1.07", "H107": "F106 1.07"}, "bader_charges_e": {"H99": 0.64, "O100": -1.24, "F106": -0.8, "H107": 0.7, "sum over the atoms from the gas": -0.1}, "gap_eV": {"r²SCAN+rVV10": 2.21, "HSE06-D3(BJ)": 3.34}, "dipole_e_Å": -0.71, "other_bonds_since_the_reactants": "Zn75–O100 parted"}, {"state": "the path's start", "is": "a minimum", "energy_eV": -0.68, "lengths_Å": {"F106–H107": 1.0, "In63–F106": 3.15, "O74–H107": 1.46}}, {"state": "the saddle", "is": "a saddle", "energy_eV": -0.67, "lengths_Å": {"F106–H107": 1.02, "In63–F106": 2.83, "O74–H107": 1.39}, "imaginary_wavenumber_per_cm": 54, "stiff_vibrations_per_cm": [2234, 3763, 3773, 3799], "bonded_neighbours_Å": {"In63": "O68 2.07, O100 2.10, O82 2.11, O76 2.17, O72 2.28", "O74": "Ga70 1.88, Zn62 1.92, In64 2.31", "F106": "H107 1.02", "H107": "F106 1.02"}, "bader_charges_e": {"In63": 1.97, "O74": -1.32, "F106": -0.79, "H107": 0.7, "sum over the atoms from the gas": -0.1}, "gap_eV": {"r²SCAN+rVV10": 1.91, "HSE06-D3(BJ)": 3.06}, "dipole_e_Å": -0.58}, {"state": "the path's end", "is": "a minimum", "energy_eV": -0.89, "lengths_Å": {"F106–H107": 1.34, "In63–F106": 2.13, "O74–H107": 1.05}, "stiff_vibrations_per_cm": [2304, 3759, 3795, 3815], "bonded_neighbours_Å": {"In63": "O68 2.09, O100 2.14, O76 2.17, O82 2.21, O72 2.35, F106 2.13", "O74": "H107 1.05, Ga70 1.91, Zn62 1.94, In64 2.36", "F106": "In63 2.13", "H107": "O74 1.05"}, "bader_charges_e": {"In63": 2.0, "O74": -1.33, "F106": -0.78, "H107": 0.67, "sum over the atoms from the gas": -0.11}, "gap_eV": {"r²SCAN+rVV10": 1.81, "HSE06-D3(BJ)": 2.98}, "dipole_e_Å": -0.61}]}, "structures": {"about": "Positions in Å of the reacting groups and the atoms that hold them, with the vacuum along +z. The minima and saddles are r²SCAN+rVV10's. The slab is periodic in its plane, so two bonded atoms may be printed a cell apart.", "the path's start": "Zn62 -1.67 0.24 15.70; In63 1.65 2.60 16.11; In64 -0.07 2.20 13.47; O68 1.61 1.35 14.47; Ga70 -2.48 3.37 14.96; O72 0.97 4.05 14.52; O74 -1.21 2.08 15.48; O76 3.71 3.23 16.29; O82 1.00 4.27 17.20; O100 1.50 0.70 17.01; F106 -0.95 2.48 17.89; H107 -1.06 2.33 16.91", "the saddle": "Zn62 -1.69 0.21 15.70; In63 1.66 2.59 16.14; In64 -0.06 2.20 13.48; O68 1.60 1.36 14.49; Ga70 -2.49 3.38 14.96; O72 0.96 4.04 14.53; O74 -1.25 2.06 15.47; O76 3.73 3.23 16.30; O82 1.13 4.36 17.18; O100 1.60 0.68 17.02; F106 -0.65 2.41 17.77; H107 -0.95 2.28 16.80", "the path's end": "Zn62 -1.74 0.12 15.71; In63 1.73 2.57 16.24; In64 -0.06 2.21 13.49; O68 1.54 1.36 14.54; Ga70 -2.56 3.45 14.93; O72 0.95 4.02 14.56; O74 -1.41 2.00 15.41; O76 3.79 3.27 16.33; O82 1.49 4.59 17.11; O100 2.02 0.59 17.01; F106 -0.08 2.45 17.34; H107 -0.89 2.24 16.29"}, "run_times": ["search for the step's paths with the learned potential PET-MAD and D3(BJ) (107 atoms): 1,807 s on 16 vCPUs (Intel Xeon).", "starts for a second search with the learned potential PET-MAD and D3(BJ) (107 atoms): 209 s on 8 vCPUs (Intel Xeon).", "searches for saddles and their ends with a learned potential, and not DFT (107 atoms): 50 s on one shared H100.", "single points on a second search's paths with the learned potential PET-MAD and D3(BJ) (107 atoms): 64 s on 4 vCPUs (AMD EPYC).", "r²SCAN+rVV10 relaxation, with the learned potential PET-MAD choosing the steps, 18 runs (105 to 107 atoms): 40 to 119 s each on 16 vCPUs (AMD EPYC, AMD EPYC 9755, Intel Xeon, Intel Xeon 6975P-C).", "r²SCAN+rVV10 single point, with a search for lower electronic states, 23 runs (105 to 107 atoms): 50 to 106 s each on 16 vCPUs (AMD EPYC, AMD EPYC 9755, Intel Xeon 6975P-C).", "r²SCAN+rVV10 relaxation of a molecule in the DFT code, with the learned potential PET-MAD choosing the steps (2 atoms): 11 s on 8 vCPUs (AMD EPYC).", "r²SCAN+rVV10 single point of a molecule in the DFT code, with a search for lower electronic states (2 atoms): 17 s on 8 vCPUs (AMD EPYC).", "r²SCAN+rVV10 search for saddles and their ends in the DFT code, with the learned potential PET-MAD choosing the steps, 2 runs (107 atoms): 339 to 472 s each on 16 vCPUs (AMD EPYC, AMD EPYC 9755).", "search for the lowest product with the learned potential PET-MAD and D3(BJ) (107 atoms): 306 s on 16 vCPUs (AMD EPYC).", "rev-vdW-DF2 single point of a molecule in the DFT code, with a search for lower electronic states (2 atoms): 9 s on 8 vCPUs (AMD EPYC).", "RPBE single point of a molecule in the DFT code, with a search for lower electronic states (2 atoms): 6 s on 8 vCPUs (AMD EPYC).", "HSE06-D3(BJ) single point of a molecule in the DFT code, with a search for lower electronic states (2 atoms): 12 s on 8 vCPUs (AMD EPYC).", "ωB97M-V single point of a molecule in the DFT code, with a search for lower electronic states (2 atoms): 30 s on 8 vCPUs (AMD EPYC).", "rev-vdW-DF2 single point, with a search for lower electronic states, 2 runs (105 atoms): 33 to 62 s each on 16 vCPUs (AMD EPYC, Intel Xeon).", "RPBE single point, with a search for lower electronic states, 2 runs (105 atoms): 26 to 35 s each on 16 vCPUs (AMD EPYC, Intel Xeon).", "HSE06-D3(BJ) single point, with a search for lower electronic states, 2 runs (105 atoms): 13 to 16 s each on one H200.", "ωB97M-V single point, with a search for lower electronic states, 2 runs (105 atoms): 23 s each on one H200.", "rev-vdW-DF2 single points on 2 structures in the DFT code, with a search for lower electronic states (107 atoms): 136 s on 16 vCPUs (Intel Xeon 6975P-C).", "RPBE single points on 2 structures in the DFT code, with a search for lower electronic states (107 atoms): 99 s on 16 vCPUs (Intel Xeon 6975P-C).", "HSE06-D3(BJ) single points on 2 structures in the DFT code, with a search for lower electronic states (107 atoms): 41 s on one H100.", "ωB97M-V single points on 2 structures in the DFT code, with a search for lower electronic states (107 atoms): 49 s on one H100.", "r²SCAN+rVV10 force constants by finite differences in the DFT code, 7 runs (105 to 107 atoms): 891 to 1,533 s each on 16 vCPUs (AMD EPYC, AMD EPYC 9755).", "r²SCAN+rVV10 force constants by finite differences in the DFT code (2 atoms): 25 s on 8 vCPUs (AMD EPYC).", "rev-vdW-DF2 single points on 3 structures in the DFT code, with a search for lower electronic states (107 atoms): 186 s on 16 vCPUs (AMD EPYC 9755).", "RPBE single points on 3 structures in the DFT code, with a search for lower electronic states (107 atoms): 108 s on 16 vCPUs (Intel Xeon 6975P-C).", "HSE06-D3(BJ) single points on 3 structures in the DFT code, with a search for lower electronic states (107 atoms): 68 s on one H100.", "ωB97M-V single points on 3 structures in the DFT code, with a search for lower electronic states (107 atoms): 86 s on one H100."]}